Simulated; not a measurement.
{"formula": "CsTl2NbBr8", "space_group": "P2/m", "property": "spin–orbit splittings at the band edges", "method": {"name": "r²SCAN with spin–orbit coupling", "program": "dft", "known_error": "In our tests on 11 semiconductors with no atom heavier than tellurium, r²SCAN's split-off energies were typically 5% under the measured ones (in Carrier and Wei, arXiv:cond-mat/0403409), while its gaps are usually too narrow, and its spin splittings have had only one test against measurement (Sakano et al., arXiv:1205.3005)."}, "notes": ["The bands, and so the gap, were made self-consistent with spin–orbit coupling, with no atom moved.", "The crystal has an inversion, which with time reversal keeps every level twofold, so no band's spins are split.", "Coordinates of k are in the reciprocal axes of the conventional cell."], "caution": "The crystal's structure or ground state is in some doubt; see the notes after the results.", "structure": {"cell": {"a": 6.255, "b": 10.028, "c": 7.466, "beta": 115.7}, "sites": [["Cs", "1a", 0, 0, 0], ["Tl", "2k", 0, 0.2293, 0.5], ["Nb", "1b", 0, 0.5, 0], ["Br", "2m", 0.3384, 0, 0.7], ["Br", "2n", 0.2204, 0.5, 0.7884], ["Br", "4o", 0.2755, 0.3203, 0.2223]], "relaxed_in": "r²SCAN+rVV10", "starting_structure": "a calculated one from the Alexandria database"}, "values": {"r²SCAN_gap_without_the_coupling_eV": 0.79, "r²SCAN_gap_with_the_coupling_eV": 0.78, "valence_top_at": "zone-boundary point k = (0.5, 0, 0)", "conduction_bottom_at": "zone-boundary point k = (0.5, 0.5, 0)", "valence_spin_splitting_meV": 0, "valence_spin_splitting_coefficient_α_eV_Å": 0, "conduction_spin_splitting_meV": 0, "conduction_spin_splitting_coefficient_α_eV_Å": 0}, "ground_state": {"method": "r²SCAN+rVV10", "program": "dft", "energy_above_hull_meV_per_atom": 73, "magnetic_order": "none"}, "notes_on_the_results": {"notes": ["Without the coupling, neither edge is a threefold level that lies clear of the other bands, so no split-off energy is given.", "The remaining notes are on the crystal's structure and ground state.", "At its size, the gap in r²SCAN+rVV10 is typically 20 to 40% too narrow, by our tests, and can be under half the real one."]}, "run_times": {"this_property": ["r²SCAN single point, 2 runs (12 atoms): 10 s (24 k-points) and 22 s (100 k-points) on 4 vCPUs (Intel Xeon).", "r²SCAN single point with band energies, 2 runs (12 atoms, 60 k-points): 11 s (bands at 124 k-points) and 11 s (bands at 43 k-points) on 16 vCPUs (Intel Xeon).", "r²SCAN+SOC single point with band energies (12 atoms, 40 k-points, with a search for the band edges over many further k-points): 20 s on 16 vCPUs (Intel Xeon).", "Together these used 13 vCPU-minutes."]}}